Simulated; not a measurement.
{"series": "Rh adatoms at steps of Pd", "what_changes": "the step", "about": "These values are gathered from the members' own records, and the series may have further members that aren't given here. A pair of members is compared in the methods that have both. The methods disagree on it if two put it in opposite orders, each by more than any stated margin, and it's otherwise too close to tell if one is within that margin. Signs are counted likewise. A percentage is null where the mean size is within the margin. Agreement between methods doesn't show that they're right.", "quantities": [{"quantity": "barrier for hopping along the step's foot, in eV", "methods_and_checks": ["Plane-wave PAW in the DFT code. Sites and paths were searched on a learned potential that was corrected to each member's first method, and were converged in every semilocal one, while any hybrid's values are single points. The steps lie only four to six rows apart, and wider terraces weren't tried. That, the slab's thinness and its k-mesh can each move a small value by a large part of itself. A barrier for hopping is the highest saddle on the lowest route that was found from the adatom's lowest site to a copy of it, less that site's energy. Against 5 measured barriers along steps, r²SCAN+rVV10's median error is 35% (0.27 eV), and against 10 measured Ehrlich–Schwoebel barriers it is 0.15 eV (120% of their mean size), with 0.68 eV the worst. PBEsol's are 39% and 136%, and RPBE's 30% and 98%. Always guessing the median measured value would err by 18% and 0.05 eV (44%), so both miss our marks. It was noticed afterwards that one measured descent probably counts from a trap at the step's brink. Counted so, r²SCAN+rVV10's median error falls to 0.10 eV (85%), which still misses. Real steps have kinks, at which descent can be easier."], "members": [{"member": "a B step (with a triangular microfacet) of Pd(111)", "note": "Its own record lists a doubt, and the adatom is only metastable on the surface.", "PBEsol": 0.512, "r²SCAN+rVV10": 0.437, "RPBE": 0.393}, {"member": "a close-packed step of Pd(100)", "note": "Its own record lists a doubt.", "PBEsol": 0.724, "r²SCAN+rVV10": 0.67, "RPBE": 0.595}, {"member": "an A step (with a square microfacet) of Pd(111)", "note": "Its own record lists a doubt, and the adatom is only metastable on the surface.", "PBEsol": 0.688, "r²SCAN+rVV10": 0.579, "RPBE": 0.548}], "agreement": {"margin": 0.02, "all methods": {"on_each_member's_sign": {"agree": 3, "disagree": 0}, "on_each_pair's_order": {"agree": 3, "disagree": 0}}, "r²SCAN+rVV10 against PBEsol": {"on_each_member's_sign": {"agree": 3, "disagree": 0}, "on_each_pair's_order": {"agree": 3, "disagree": 0}, "mean_difference": -0.0793, "mean_absolute_difference_as_percent_of_the_mean_size": 12.4, "mean_absolute_difference_in_changes_between_members_as_percent_of_their_mean_size": 25.9}, "RPBE against PBEsol": {"on_each_member's_sign": {"agree": 3, "disagree": 0}, "on_each_pair's_order": {"agree": 3, "disagree": 0}, "mean_difference": -0.129, "mean_absolute_difference_as_percent_of_the_mean_size": 20.2, "mean_absolute_difference_in_changes_between_members_as_percent_of_their_mean_size": 9.9}}}, {"quantity": "Ehrlich–Schwoebel barrier, by a hop, in eV", "methods_and_checks": ["Plane-wave PAW in the DFT code. Sites and paths were searched on a learned potential that was corrected to each member's first method, and were converged in every semilocal one, while any hybrid's values are single points. The steps lie only four to six rows apart, and wider terraces weren't tried. That, the slab's thinness and its k-mesh can each move a small value by a large part of itself. An Ehrlich–Schwoebel barrier is the descent's saddle less that of the terrace's hop. Against 5 measured barriers along steps, r²SCAN+rVV10's median error is 35% (0.27 eV), and against 10 measured Ehrlich–Schwoebel barriers it is 0.15 eV (120% of their mean size), with 0.68 eV the worst. PBEsol's are 39% and 136%, and RPBE's 30% and 98%. Always guessing the median measured value would err by 18% and 0.05 eV (44%), so both miss our marks. It was noticed afterwards that one measured descent probably counts from a trap at the step's brink. Counted so, r²SCAN+rVV10's median error falls to 0.10 eV (85%), which still misses. Real steps have kinks, at which descent can be easier."], "members": [{"member": "a B step (with a triangular microfacet) of Pd(111)", "note": "Its own record lists a doubt, and the adatom is only metastable on the surface.", "PBEsol": 0.667, "r²SCAN+rVV10": 0.647, "RPBE": 0.507}, {"member": "a close-packed step of Pd(100)", "note": "Its own record lists a doubt.", "PBEsol": 0.385, "r²SCAN+rVV10": 0.406, "RPBE": 0.281}, {"member": "an A step (with a square microfacet) of Pd(111)", "note": "Its own record lists a doubt, and the adatom is only metastable on the surface.", "PBEsol": 0.656, "r²SCAN+rVV10": 0.674, "RPBE": 0.559}], "agreement": {"margin": 0.02, "all methods": {"on_each_member's_sign": {"agree": 3, "disagree": 0}, "on_each_pair's_order": {"agree": 2, "disagree": 0, "too_close_to_tell": 1}}, "r²SCAN+rVV10 against PBEsol": {"on_each_member's_sign": {"agree": 3, "disagree": 0}, "on_each_pair's_order": {"agree": 2, "disagree": 0, "too_close_to_tell": 1}, "mean_difference": 0.00633, "mean_absolute_difference_as_percent_of_the_mean_size": 3.5, "mean_absolute_difference_in_changes_between_members_as_percent_of_their_mean_size": 14.5}, "RPBE against PBEsol": {"on_each_member's_sign": {"agree": 3, "disagree": 0}, "on_each_pair's_order": {"agree": 2, "disagree": 0, "too_close_to_tell": 1}, "mean_difference": -0.12, "mean_absolute_difference_as_percent_of_the_mean_size": 21.1, "mean_absolute_difference_in_changes_between_members_as_percent_of_their_mean_size": 22.3}}}, {"quantity": "Ehrlich–Schwoebel barrier, by exchange, in eV", "methods_and_checks": ["Plane-wave PAW in the DFT code. Sites and paths were searched on a learned potential that was corrected to each member's first method, and were converged in every semilocal one, while any hybrid's values are single points. The steps lie only four to six rows apart, and wider terraces weren't tried. That, the slab's thinness and its k-mesh can each move a small value by a large part of itself. An Ehrlich–Schwoebel barrier is the descent's saddle less that of the terrace's hop. Against 5 measured barriers along steps, r²SCAN+rVV10's median error is 35% (0.27 eV), and against 10 measured Ehrlich–Schwoebel barriers it is 0.15 eV (120% of their mean size), with 0.68 eV the worst. PBEsol's are 39% and 136%, and RPBE's 30% and 98%. Always guessing the median measured value would err by 18% and 0.05 eV (44%), so both miss our marks. It was noticed afterwards that one measured descent probably counts from a trap at the step's brink. Counted so, r²SCAN+rVV10's median error falls to 0.10 eV (85%), which still misses. Real steps have kinks, at which descent can be easier."], "members": [{"member": "a B step (with a triangular microfacet) of Pd(111)", "note": "Its own record lists a doubt, and the adatom is only metastable on the surface.", "PBEsol": -0.03, "r²SCAN+rVV10": 0.021, "RPBE": -0.027}, {"member": "a close-packed step of Pd(100)", "note": "Its own record lists a doubt.", "PBEsol": -0.458, "r²SCAN+rVV10": -0.312, "RPBE": -0.382}, {"member": "an A step (with a square microfacet) of Pd(111)", "note": "Its own record lists a doubt, and the adatom is only metastable on the surface.", "PBEsol": 0.021, "r²SCAN+rVV10": 0.119, "RPBE": 0.059}], "agreement": {"margin": 0.02, "all methods": {"on_each_member's_sign": {"agree": 2, "disagree": 1}, "on_each_pair's_order": {"agree": 3, "disagree": 0}}, "r²SCAN+rVV10 against PBEsol": {"on_each_member's_sign": {"agree": 2, "disagree": 1}, "on_each_pair's_order": {"agree": 3, "disagree": 0}, "mean_difference": 0.0983, "mean_absolute_difference_as_percent_of_the_mean_size": 58.0, "mean_absolute_difference_in_changes_between_members_as_percent_of_their_mean_size": 19.8}, "RPBE against PBEsol": {"on_each_member's_sign": {"agree": 3, "disagree": 0}, "on_each_pair's_order": {"agree": 3, "disagree": 0}, "mean_difference": 0.039, "mean_absolute_difference_as_percent_of_the_mean_size": 23.0, "mean_absolute_difference_in_changes_between_members_as_percent_of_their_mean_size": 15.2}}}, {"quantity": "energy at the step's foot, from the terrace, in eV", "methods_and_checks": ["Plane-wave PAW in the DFT code. Sites and paths were searched on a learned potential that was corrected to each member's first method, and were converged in every semilocal one, while any hybrid's values are single points. The steps lie only four to six rows apart, and wider terraces weren't tried. That, the slab's thinness and its k-mesh can each move a small value by a large part of itself. It is negative where the step's foot binds the adatom more strongly than the terrace does. It wasn't checked against measurements."], "members": [{"member": "a B step (with a triangular microfacet) of Pd(111)", "note": "Its own record lists a doubt, and the adatom is only metastable on the surface.", "PBEsol": -1.091, "r²SCAN+rVV10": -0.992, "RPBE": -0.804}, {"member": "a close-packed step of Pd(100)", "note": "Its own record lists a doubt.", "PBEsol": -0.447, "r²SCAN+rVV10": -0.437, "RPBE": -0.322}, {"member": "an A step (with a square microfacet) of Pd(111)", "note": "Its own record lists a doubt, and the adatom is only metastable on the surface.", "PBEsol": -1.173, "r²SCAN+rVV10": -1.127, "RPBE": -0.901}], "agreement": {"margin": 0.02, "all methods": {"on_each_member's_sign": {"agree": 3, "disagree": 0}, "on_each_pair's_order": {"agree": 3, "disagree": 0}}, "r²SCAN+rVV10 against PBEsol": {"on_each_member's_sign": {"agree": 3, "disagree": 0}, "on_each_pair's_order": {"agree": 3, "disagree": 0}, "mean_difference": 0.0517, "mean_absolute_difference_as_percent_of_the_mean_size": 5.7, "mean_absolute_difference_in_changes_between_members_as_percent_of_their_mean_size": 12.3}, "RPBE against PBEsol": {"on_each_member's_sign": {"agree": 3, "disagree": 0}, "on_each_pair's_order": {"agree": 3, "disagree": 0}, "mean_difference": 0.228, "mean_absolute_difference_as_percent_of_the_mean_size": 25.2, "mean_absolute_difference_in_changes_between_members_as_percent_of_their_mean_size": 22.3}}}, {"quantity": "adsorption energy at the step's foot, in eV", "methods_and_checks": ["Plane-wave PAW in the DFT code. Sites and paths were searched on a learned potential that was corrected to each member's first method, and were converged in every semilocal one, while any hybrid's values are single points. The steps lie only four to six rows apart, and wider terraces weren't tried. That, the slab's thinness and its k-mesh can each move a small value by a large part of itself. An adsorption energy is from the clean slab and the free atom, and is negative where the atom binds. Against 26 measured adsorption energies of metal atoms, nearly all on metals, r²SCAN+rVV10's median error is 26% (0.53 eV; always guessing the measured median gives 15%), and it binds too strongly in 21. That misses our mark of 10%."], "members": [{"member": "a B step (with a triangular microfacet) of Pd(111)", "note": "Its own record lists a doubt, and the adatom is only metastable on the surface.", "PBEsol": -5.342, "r²SCAN+rVV10": -4.629, "RPBE": -3.835}, {"member": "a close-packed step of Pd(100)", "note": "Its own record lists a doubt.", "PBEsol": -5.445, "r²SCAN+rVV10": -4.786, "RPBE": -3.955}, {"member": "an A step (with a square microfacet) of Pd(111)", "note": "Its own record lists a doubt, and the adatom is only metastable on the surface.", "PBEsol": -5.438, "r²SCAN+rVV10": -4.772, "RPBE": -3.95}], "agreement": {"margin": 0.02, "all methods": {"on_each_member's_sign": {"agree": 3, "disagree": 0}, "on_each_pair's_order": {"agree": 2, "disagree": 0, "too_close_to_tell": 1}}, "r²SCAN+rVV10 against PBEsol": {"on_each_member's_sign": {"agree": 3, "disagree": 0}, "on_each_pair's_order": {"agree": 2, "disagree": 0, "too_close_to_tell": 1}, "mean_difference": 0.679, "mean_absolute_difference_as_percent_of_the_mean_size": 12.6, "mean_absolute_difference_in_changes_between_members_as_percent_of_their_mean_size": 52.4}, "RPBE against PBEsol": {"on_each_member's_sign": {"agree": 3, "disagree": 0}, "on_each_pair's_order": {"agree": 2, "disagree": 0, "too_close_to_tell": 1}, "mean_difference": 1.49, "mean_absolute_difference_as_percent_of_the_mean_size": 27.6, "mean_absolute_difference_in_changes_between_members_as_percent_of_their_mean_size": 18.4}}}]}